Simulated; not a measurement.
{"formula": "NaCr(SeO4)2", "space_group": "C2/m", "property": "orbital make-up of the electronic states", "method": {"name": "r²SCAN, with Löwdin's projections of the states", "program": "our DFT code", "known_error": "In our tests on 61 crystals, our DFT code and VASP agreed within 0.05 eV on a centre and 1 point on a share nine times in ten, but another choice of orbitals often changes a share by 10 to 60% of itself, and typically moves a centre by 0.1 eV, or by 0.3 for an early metal's d and 0.7 for a metal's p."}, "notes": ["Our DFT code projects the states on free atoms' orbitals, made orthogonal by Löwdin's method, and our own script averages over energy, so counts and shares are approximate.", "A shell's centre is the mean energy of the middle 80% of its filled states, over all its element's atoms, and its marks are the means around their 10% and 90% points. Its count includes its share of the bonds, so a formally empty shell has one too.", "What a shell has below the lowest energy that is counted, as in the 2s bands of N, O and F, is left out, so its count can be short.", "Energies are from the valence-band top, and states are counted down to −12 eV. A shell may have gaps between its marks, so its centre is a mean and needn't be a level. Weight in a distant band can pull a mark far out, and the centre too.", "The shares of the highest filled and the lowest empty state are means over any states that are degenerate with them. Those within 0.3 eV can differ, since a flatter band nearby can outweigh that state.", "The rest of the states lies in shells that aren't named, such as most elements' outer s, or in no orbital, as between the atoms. Most metals' empty p shells aren't projected on, so their neighbours' counts and shares take in part of that weight.", "These states are calculated without spin–orbit coupling, which would split Se 4p.", "The remaining notes are on the crystal's structure and ground state.", "r²SCAN can choose the wrong magnetic order, or give one to a crystal that really has none."], "caution": "The crystal's structure or ground state is in some doubt; see the notes after the results.", "structure": {"cell": {"a": 8.169, "b": 5.408, "c": 7.089, "beta": 91.93}, "sites": [["Na", "2a", 0, 0, 0], ["Cr", "2c", 0, 0, 0.5], ["Se", "4i", 0.3637, 0, 0.7198], ["O", "4i", 0.2382, 0, 0.5324], ["O", "4i", 0.2841, 0, 0.9237], ["O", "8j", 0.0159, 0.2515, 0.296]], "relaxed_in": "r²SCAN", "starting_structure": "a calculated one from the Open Quantum Materials Database"}, "values": {"filled_shells": {"Cr 3d": {"electrons_per_atom": 4.0, "centre_eV": -2.04, "lower_mark_eV": -6.1, "upper_mark_eV": -0.2}, "Se 4p": {"electrons_per_atom": 1.4, "centre_eV": -6.52, "lower_mark_eV": -7.4, "upper_mark_eV": -3.9}, "O 2p": {"electrons_per_atom": 4.9, "centre_eV": -3.44, "lower_mark_eV": -7.3, "upper_mark_eV": -1.5}}, "shares_within_0.3_eV_of_the_valence_band_top_percent": {"Cr 3d": 61, "O 2p": 35, "Se 4p": 1, "the rest": 3}, "shares_within_0.3_eV_of_the_conduction_band_bottom_percent": {"Cr 3d": 59, "O 2p": 21, "Se 4p": 2, "the rest": 18}, "shares_of_the_highest_filled_state_percent": {"Cr 3d": 56, "O 2p": 41, "the rest": 3}, "shares_of_the_lowest_empty_state_percent": {"Cr 3d": 58, "O 2p": 20, "Se 4p": 2, "the rest": 20}}, "ground_state": {"method": "r²SCAN", "program": "our DFT code", "energy_above_hull_meV_per_atom": 0, "magnetic_order": "antiferromagnetic"}, "notes_on_the_results": {"notes": ["The remaining notes are on the crystal's structure and ground state.", "Without a U, the gap in r²SCAN of a compound with moments on an open d shell can be several times too narrow."]}, "run_times": {"this_property": ["Our DFT code, r²SCAN single point with density of states (24 atoms, 60 k-points, 576-point k-mesh for the density of states, spin-polarised): 2.2 min on 16 vCPUs (Intel Xeon)."]}}